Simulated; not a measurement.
{"film": "amorphous In–Ga–Zn oxide (In:Ga:Zn = 3:1:2)", "defect": "one H in an oxygen vacancy", "method": "Plane-wave PAW DFT in VASP 6.6.1, with the potentials In_d, Ga_d_GW, Zn, O and H, at 450 eV, in a periodic amorphous cell of about 72 metal atoms, made self-consistent at the one k-point (¼, ¼, ¼). Each run begins with a rough one in PBEsol, which in a charged cell gives a BRMIX warning, as it starts from neutral atoms. Every run is a single point at a structure that r²SCAN relaxed in our DFT code, in a cell that a learned potential had quenched. A defect's structure is a minimum from a search about one site. It needn't be the lowest there, nor its charge the stable one. The cell has one defect for about 100 O, and a uniform background cancels any charge. Its O are matched to the perfect film's by the least movement, which also names any vacant site, and a distance from the defect is from the nearest of that site and its H. r²SCAN and LAK are meta-GGAs, and HSE06 is a screened hybrid. A shift is a core electron's binding energy, as XPS sees it, less its element's mean in the perfect cell. An initial-state shift has no hole, and is that of the depth of r²SCAN's 1s level, for the metals too. A shift with the hole comes from the cost in total energy of taking an electron from one atom's O 1s, In 3d, Ga 2p or Zn 2p shell and out of the cell, while the valence electrons relax, without spin, and the atoms and the other core electrons are held. That cost less the 1s level's depth is set against its mean over eight O, or two atoms of that metal, drawn at random from the perfect cell, and the difference is added to the initial-state shift. A defect's cell is aligned with the perfect one on the levels of the half of the atoms that lie furthest from the defect. The atoms described are any hydroxyl's O, the nearest metal to any H on metal and, where electrons are trapped, the nearby metal or pair of metals whose spheres gain most s electrons in r²SCAN. Beside an H, those must also match the metals that hold the electrons in our DFT code. If that leaves no O or no metal, the most changed one is added, which is that within 4 Å whose 1s level the defect moves most, up or down. In, Ga and Zn count as bonded to O within 2.65, 2.35 and 2.5 Å, and to H within 2.45, 2.2 and 2.25, and H to O within 1.3. Sites with no such form, which can be most of them, give no value. Two sites that lead to one form count once, and a quantity is over those that have it in all its methods.", "film's_making": "The film is modelled by 7 cubic, periodic and stoichiometric cells of 168 atoms, with no surface and no hydrogen of their own. A learned potential cooled each from a melt, at 10 K/ps from 1,900 to 700 K, at no pressure. 1 more of this film's cells was dropped for beginning to crystallise. r²SCAN relaxed the cells to zero pressure, though a cube keeps a shear stress of about 1 GPa, and aged them: it put a vacancy (neutral, and +2) or a proton at each O, or a hydride beside each metal atom, relaxed, undid that and relaxed again, and kept any form that was over 0.04 eV lower with no O–O or metal–metal bond. A wider search can still find lower ones. A sputtered or ALD film isn't made so, and its structure may differ.", "known_errors": "An initial-state shift can have the wrong sign beside a defect: in our first 450 or so defects, r²SCAN's hole added 0.4 to 1.0 eV at a hydroxyl, and took 0.3 to 1.0 eV from a metal with trapped electrons, 0.2 ± 0.1 from a hydride's metal and 0.1 ± 0.2 from an O beside a vacancy. Beside a charged defect that was alone, with no free carriers, the shifts would be roughly 0.2 eV higher for each positive charge and lower for each negative one, which can be 100% of them, and that isn't added. The few drawn atoms leave the zero of the shifts with a hole unsure by about 0.04 eV, or 8% of a shift of 0.5 eV. In five defects' cells, a cutoff of 600 eV or four k-points moved r²SCAN's shifts by at most 0.01 eV, or 2% of their mean size. Between gases, such shifts were within about 5% of those of PySCF with all electrons, though each metal had only two or three gases. No larger cell was tried, and no second code has repeated a film.", "lab_check": "Against hydroxyls' measured O 1s shifts in eight crystalline hydroxides and oxyhydroxides, r²SCAN's were 14% (0.16 eV) off on average, mostly too small, which passes our bar of 25%. LAK's and HSE06's were 12% off. In amorphous InGaZnO₄, ZnGa₂O₄ and ZnAl₂O₄, seven separations of O 1s from a metal's line, less the same in that metal's own oxide, were 92% (0.23 eV) off in r²SCAN, which misses that bar, though the sources themselves scatter by 0.1 to 0.3 eV. The shifts of metal–metal bonds in GaSe and InSe had the right sign and were 33% too small, but are too few for a test. No shift at a vacancy or a hydride was checked.", "summary_of": "XPS shifts", "density_g/cm³": 6.19, "cells": 7, "the Ga 2p shift of a metal with a share of the trapped electrons at charge −1 (with two electrons trapped on metals), with the hole, in eV": {"values": 6, "how_many_of_those_are_of_a_form_that": {"is shallow in r²SCAN, and may ionise in a larger cell": 4, "lies over another that a wider search found at its site": 4, "is of a sort that in HSE06 is almost never as stable as charge +1, except in Ga-rich films with no In": 6, "relaxes to another structure in HSE06": 1}, "mean": {"r²SCAN": -0.56, "LAK": -0.61, "HSE06": -0.62}, "standard_deviation": {"r²SCAN": 0.17, "LAK": 0.18, "HSE06": 0.2}, "least": {"r²SCAN": -0.8, "LAK": -0.87, "HSE06": -0.93}, "most": {"r²SCAN": -0.35, "LAK": -0.4, "HSE06": -0.38}}, "the Ga 2p shift of the nearest metal to an H on metal at charge −1 (with two electrons trapped on metals), with the hole, in eV": {"values": 4, "how_many_of_those_are_of_a_form_that": {"is shallow in r²SCAN, and may ionise in a larger cell": 3, "lies over another that a wider search found at its site": 2, "is of a sort that in HSE06 is almost never as stable as charge +1, except in Ga-rich films with no In": 4}, "mean": {"r²SCAN": 0.0, "LAK": 0.0, "HSE06": -0.03}, "standard_deviation": {"r²SCAN": 0.36, "LAK": 0.34, "HSE06": 0.41}, "least": {"r²SCAN": -0.3, "LAK": -0.27, "HSE06": -0.33}, "most": {"LAK": 0.5}}, "the In 3d shift of a metal with a share of the trapped electrons at charge −1 (with two electrons trapped on metals), with the hole, in eV": {"values": 27, "how_many_of_those_are_of_a_form_that": {"is shallow in r²SCAN, and may ionise in a larger cell": 18, "lies over another that a wider search found at its site": 18, "is of a sort that in HSE06 is almost never as stable as charge +1, except in Ga-rich films with no In": 27, "leaves a lasting rearrangement of the film": 3, "relaxes to another structure in HSE06": 2}, "mean": {"r²SCAN": -0.46, "LAK": -0.46}, "standard_deviation": {"r²SCAN": 0.31, "LAK": 0.32, "HSE06": 0.34}, "least": {"r²SCAN": -1.23, "LAK": -1.27, "HSE06": -1.41}, "most": {"r²SCAN": 0.14, "LAK": 0.19, "HSE06": 0.11}, "mean_by_the_atom's_neighbours,_or_for_a_hydroxyl's_H_by_its_O's": {"4 O (6 values)": {"r²SCAN": -0.37, "LAK": -0.35, "HSE06": -0.45}, "4 O and 1 H (3 values)": {"r²SCAN": -0.7, "LAK": -0.74, "HSE06": -0.8}, "5 O (7 values)": {"r²SCAN": -0.34, "LAK": -0.36, "HSE06": -0.39}}}, "the In 3d shift of the nearest metal to an H on metal at charge +1, with the hole, in eV": {"values": 9, "how_many_of_those_are_of_a_form_that": {"lies over another that a wider search found at its site": 1, "leaves a lasting rearrangement of the film": 1, "relaxes to another structure in HSE06": 1}, "mean": {"r²SCAN": 0.15, "LAK": 0.15, "HSE06": 0.15}, "standard_deviation": {"r²SCAN": 0.19, "LAK": 0.2, "HSE06": 0.21}, "least": {"r²SCAN": -0.15, "LAK": -0.15, "HSE06": -0.2}, "most": {"r²SCAN": 0.45, "LAK": 0.46, "HSE06": 0.48}, "mean_by_the_atom's_neighbours,_or_for_a_hydroxyl's_H_by_its_O's": {"4 O and 1 H (6 values)": {"r²SCAN": 0.15, "LAK": 0.14, "HSE06": 0.16}, "5 O and 1 H (3 values)": {"r²SCAN": 0.14, "LAK": 0.15, "HSE06": 0.14}}}, "the In 3d shift of the nearest metal to an H on metal at charge −1 (with two electrons trapped on metals), with the hole, in eV": {"values": 8, "how_many_of_those_are_of_a_form_that": {"is of a sort that in HSE06 is almost never as stable as charge +1, except in Ga-rich films with no In": 8, "is shallow in r²SCAN, and may ionise in a larger cell": 6, "lies over another that a wider search found at its site": 5, "leaves a lasting rearrangement of the film": 2, "relaxes to another structure in HSE06": 2}, "mean": {"r²SCAN": -0.08, "LAK": -0.09, "HSE06": -0.11}, "standard_deviation": {"r²SCAN": 0.19, "LAK": 0.2, "HSE06": 0.2}, "least": {"r²SCAN": -0.42, "LAK": -0.46, "HSE06": -0.46}, "most": {"r²SCAN": 0.19, "LAK": 0.19, "HSE06": 0.2}, "mean_by_the_atom's_neighbours,_or_for_a_hydroxyl's_H_by_its_O's": {"4 O and 1 H (5 values)": {"r²SCAN": -0.12, "LAK": -0.13, "HSE06": -0.13}, "5 O and 1 H (3 values)": {"r²SCAN": -0.03, "LAK": -0.02, "HSE06": -0.07}}}, "the O 1s shift of the most changed O within 4 Å at charge +1, with the hole, in eV": {"values": 21, "how_many_of_those_are_of_a_form_that": {"leaves a lasting rearrangement of the film": 3, "lies over another that a wider search found at its site": 1, "relaxes to another structure in HSE06": 1}, "mean": {"r²SCAN": 0.01, "LAK": 0.01, "HSE06": 0.01}, "standard_deviation": {"r²SCAN": 0.41, "LAK": 0.42, "HSE06": 0.42}, "least": {"r²SCAN": -0.83, "LAK": -0.86, "HSE06": -0.87}, "most": {"r²SCAN": 0.71, "LAK": 0.75, "HSE06": 0.75}}, "the O 1s shift of the most changed O within 4 Å at charge −1 (with two electrons trapped on metals), with the hole, in eV": {"values": 22, "how_many_of_those_are_of_a_form_that": {"is shallow in r²SCAN, and may ionise in a larger cell": 16, "lies over another that a wider search found at its site": 15, "is of a sort that in HSE06 is almost never as stable as charge +1, except in Ga-rich films with no In": 22, "leaves a lasting rearrangement of the film": 2, "relaxes to another structure in HSE06": 2}, "mean": {"r²SCAN": -0.38, "LAK": -0.41, "HSE06": -0.41}, "standard_deviation": {"r²SCAN": 0.41, "LAK": 0.44, "HSE06": 0.44}, "least": {"r²SCAN": -0.96, "LAK": -1.03, "HSE06": -1.01}, "most": {"r²SCAN": 0.68, "LAK": 0.71, "HSE06": 0.71}, "mean_by_the_atom's_neighbours,_or_for_a_hydroxyl's_H_by_its_O's": {"In2Ga (4 values)": {"r²SCAN": -0.07, "LAK": -0.06, "HSE06": -0.06}, "In2GaZn (3 values)": {"r²SCAN": -0.19, "LAK": -0.23, "HSE06": -0.2}, "In2Zn (3 values)": {"r²SCAN": -0.78, "LAK": -0.81, "HSE06": -0.82}}}, "the Zn 2p shift of the nearest metal to an H on metal at charge +1, with the hole, in eV": {"values": 9, "how_many_of_those_are_of_a_form_that": {"leaves a lasting rearrangement of the film": 1}, "mean": {"r²SCAN": 0.3, "LAK": 0.31, "HSE06": 0.3}, "standard_deviation": {"r²SCAN": 0.17, "LAK": 0.18, "HSE06": 0.18}, "least": {"r²SCAN": 0.0, "LAK": 0.01, "HSE06": -0.02}, "most": {"r²SCAN": 0.55, "HSE06": 0.54}}, "the Zn 2p shift of the nearest metal to an H on metal at charge −1 (with two electrons trapped on metals), with the hole, in eV": {"values": 9, "how_many_of_those_are_of_a_form_that": {"is shallow in r²SCAN, and may ionise in a larger cell": 6, "lies over another that a wider search found at its site": 8, "is of a sort that in HSE06 is almost never as stable as charge +1, except in Ga-rich films with no In": 9}, "mean": {"r²SCAN": 0.15, "LAK": 0.14, "HSE06": 0.12}, "standard_deviation": {"r²SCAN": 0.27, "LAK": 0.29, "HSE06": 0.29}, "least": {"r²SCAN": -0.44, "LAK": -0.48, "HSE06": -0.48}, "most": {"r²SCAN": 0.49, "LAK": 0.49, "HSE06": 0.49}}, "the change from the perfect film in the mean initial-state shift of the O within 4 Å of the defect at charge +1, in eV": {"values": 21, "how_many_of_those_are_of_a_form_that": {"leaves a lasting rearrangement of the film": 3, "lies over another that a wider search found at its site": 1, "relaxes to another structure in HSE06": 1}, "mean": {"r²SCAN": 0.08}, "standard_deviation": {"r²SCAN": 0.1}, "least": {"r²SCAN": -0.2}, "most": {"r²SCAN": 0.23}}, "the change from the perfect film in the mean initial-state shift of the O within 4 Å of the defect at charge −1 (with two electrons trapped on metals), in eV": {"values": 22, "how_many_of_those_are_of_a_form_that": {"is shallow in r²SCAN, and may ionise in a larger cell": 16, "lies over another that a wider search found at its site": 15, "is of a sort that in HSE06 is almost never as stable as charge +1, except in Ga-rich films with no In": 22, "leaves a lasting rearrangement of the film": 2, "relaxes to another structure in HSE06": 2}, "mean": {"r²SCAN": -0.06}, "standard_deviation": {"r²SCAN": 0.08}, "least": {"r²SCAN": -0.22}, "most": {"r²SCAN": 0.12}}, "the change from the perfect film in the number of the cell's O with an initial-state shift of over +0.8 eV at charge +1": {"values": 21, "how_many_of_those_are_of_a_form_that": {"leaves a lasting rearrangement of the film": 3, "lies over another that a wider search found at its site": 1, "relaxes to another structure in HSE06": 1}, "mean": {"r²SCAN": 0.14}, "standard_deviation": {"r²SCAN": 1.15}, "least": {"r²SCAN": -2.0}, "most": {"r²SCAN": 2.0}}, "the change from the perfect film in the number of the cell's O with an initial-state shift of over +0.8 eV at charge −1 (with two electrons trapped on metals)": {"values": 22, "how_many_of_those_are_of_a_form_that": {"is shallow in r²SCAN, and may ionise in a larger cell": 16, "lies over another that a wider search found at its site": 15, "is of a sort that in HSE06 is almost never as stable as charge +1, except in Ga-rich films with no In": 22, "leaves a lasting rearrangement of the film": 2, "relaxes to another structure in HSE06": 2}, "mean": {"r²SCAN": -0.09}, "standard_deviation": {"r²SCAN": 0.68}, "least": {"r²SCAN": -2.0}, "most": {"r²SCAN": 1.0}}}